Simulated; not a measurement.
{"material": "amorphous Sn₅₂In₂₆Ga₂₂ oxide", "family": "amorphous oxide semiconductors", "design": {"base": "Sn", "second": "Ga", "second_percent": 22, "third": "In", "third_percent": 26, "fourth": null, "fourth_percent": 0}, "nominal_atomic_percent": {"Ga": 7.97, "In": 9.42, "O": 63.77, "Sn": 18.84}, "method": "One cell of this glass, which learned potentials quenched from the melt and DFT then relaxed. One cell's values scatter about the glass's. Springs kept the hot anions from pairing. So fast a quench leaves more disorder than a real glass has, and the composition may really crystallise or unmix. VASP then calculated the cells in r²SCAN+rVV10 at one k-point, without spin. A cell counts as relaxed if no force is over 0.15 eV/Å. A learned potential proposes how the ions follow a strain or a field, and directions in which it slides are pinned. That can leave one cell's modulus a fifth too high. The moduli are Voigt's averages, an upper bound. Neighbours are counted within 1.32 times the cation's usual distance to its three nearest anions, and their means are over the cations. The mean bond length averages each kind of bond's median. The formation energy is from the elements' crystals and molecules, whose runs had their own cutoff and k-meshes, with no correction. The electrons' responses are plain r²SCAN's. The spectrum is of independent electrons on a finer mesh, with the empty bands raised by HSE06's shift. Tauc's line is fitted where α is 30,000 to 200,000 per cm, and no gap is given where it ends well below the cells' lowest transitions. The index is at 633 nm, from ε∞ in a finite field, with that spectrum's dispersion.", "check_against_measurements": {"summary": "Against measurements on dense films and bulk glasses of oxides and oxynitrides, this method's mean error, and its root-mean-square error in a change, were: density 1% low and 5% (45 cases); Young's modulus 18% low and 21% (29 cases); index 1% high and 3% (34 cases); dielectric constant κ 3% low and 37% (76 cases); Tauc gap 13% low and 23% (31 cases, and 1 with no value). Over amorphous materials of all sorts, they were 1% high and 2% for 50 bond lengths, and 1% high and 13% for 53 coordination numbers. No formation energy or thermal conductivity was compared.", "properties": {"density": {"bar": "met", "least_change_taken_as_resolved": "12%"}, "Young's modulus": {"bar": "missed, with an error in a change of 21% (23% among films), against a bar of 11% and 64% for predicting no change", "least_change_taken_as_resolved": "26%"}, "refractive index": {"bar": "missed, with an error in a change of 4.1% among films, against a bar of 3.5% and 19% for predicting no change", "least_change_taken_as_resolved": "7%"}, "dielectric constant κ": {"bar": "missed, with an error in a change of 37% (45% among films), against a bar of 15% and 90% for predicting no change", "least_change_taken_as_resolved": "57%"}, "mean bond length": {"bar": "missed, with an error in a change of 2.7% among films, against a bar of 2% and 22% for predicting no change", "least_change_taken_as_resolved": "4%"}, "mean coordination number": {"bar": "missed, with an error in a change of 13% (15% among films), against a bar of 10% and 69% for predicting no change", "least_change_taken_as_resolved": "17%"}}}, "atoms_in_the_cell": {"Ga": 8, "In": 10, "O": 65, "Sn": 19}, "density_g_per_cm3": 6.414, "youngs_modulus_gpa": 121.331, "mean_coordination": 5.514, "mean_bond_length_angstrom": 2.064, "formation_energy_ev_per_atom": -1.811, "bulk_modulus_gpa": 120.041, "shear_modulus_gpa": 45.56, "failures": [], "structure_from_the_learned_potential": {"cubic_cell_side_angstrom": 10.91, "positions_angstrom": {"Ga": [[6.886, 8.193, 5.296], [10.051, 2.872, 4.908], [0.629, 4.961, 8.651], [1.192, 1.786, 3.117], [1.087, 4.872, 5.319], [8.642, 5.54, 5.318], [3.918, 5.11, 10.101], [10.375, 10.309, 9.665]], "In": [[2.746, 0.084, 8.535], [8.773, 2.158, 8.119], [1.84, 8.03, 10.541], [8.077, 1.851, 1.555], [9.041, 7.774, 7.895], [2.483, 10.031, 4.243], [4.71, 3.626, 1.818], [8.237, 0.554, 4.681], [1.512, 7.09, 3.416], [6.54, 7.172, 10.356]], "O": [[3.304, 4.771, 0.947], [5.391, 7.543, 6.204], [0.935, 3.073, 4.485], [0.667, 10.662, 8.345], [3.411, 9.361, 0.443], [2.007, 5.941, 9.913], [1.63, 4.439, 7.097], [8.581, 5.795, 3.437], [8.969, 9.886, 3.572], [2.579, 5.376, 4.269], [4.424, 2.785, 3.797], [5.38, 6.759, 1.355], [10.148, 4.563, 5.602], [6.279, 8.699, 8.781], [10.362, 5.689, 10.892], [8.223, 7.156, 6.057], [7.784, 5.794, 0.826], [9.839, 4.064, 8.482], [7.149, 0.626, 8.062], [8.841, 9.413, 9.221], [9.165, 8.199, 1.677], [4.786, 1.592, 1.415], [2.131, 1.474, 7.044], [3.762, 3.603, 9.048], [0.738, 0.448, 4.487], [1.27, 3.031, 1.638], [1.775, 0.867, 10.491], [0.995, 9.06, 2.996], [2.503, 8.716, 8.711], [0.374, 5.617, 2.443], [0.656, 6.793, 5.323], [4.379, 10.066, 7.531], [4.444, 4.383, 6.166], [6.476, 1.659, 5.254], [2.416, 7.168, 1.457], [6.927, 0.622, 2.862], [9.672, 1.458, 6.281], [1.951, 9.607, 6.178], [4.354, 0.742, 9.808], [10.342, 9.079, 6.704], [4.718, 6.644, 9.426], [5.493, 5.583, 4.153], [1.01, 3.648, 10.034], [6.8, 7.92, 3.436], [0.267, 9.344, 0.105], [7.343, 3.405, 8.965], [4.277, 0.057, 4.994], [5.137, 9.841, 2.485], [6.878, 1.25, 10.65], [9.833, 1.182, 9.74], [0.04, 0.895, 1.841], [7.572, 4.149, 5.767], [3.475, 7.996, 3.916], [8.68, 10.698, 1.032], [8.049, 6.374, 9.16], [7.017, 9.978, 5.68], [6.639, 3.83, 2.676], [0.054, 6.776, 8.183], [2.762, 0.625, 2.69], [9.028, 2.176, 3.604], [3.02, 6.986, 6.923], [6.639, 9.059, 0.404], [4.928, 2.012, 7.492], [5.527, 4.056, 10.786], [9.28, 3.222, 0.547]], "Sn": [[4.02, 6.29, 5.315], [7.372, 9.535, 2.232], [3.209, 3.148, 7.197], [4.128, 8.195, 1.955], [1.338, 4.895, 0.75], [4.96, 0.859, 3.333], [5.93, 3.623, 4.877], [9.568, 6.307, 1.722], [1.164, 7.921, 6.937], [3.36, 0.436, 0.666], [6.723, 5.919, 2.629], [10.366, 9.87, 2.004], [4.442, 8.112, 7.995], [0.207, 2.092, 0.126], [7.11, 10.339, 9.767], [5.575, 2.445, 9.5], [8.658, 4.64, 10.018], [5.652, 0.331, 6.583], [0.398, 0.067, 6.408]]}}, "structure_relaxed_by_dft": {"cubic_cell_side_angstrom": 10.899, "positions_angstrom": {"Ga": [[6.884, 8.188, 5.285], [10.059, 2.861, 4.913], [0.622, 4.939, 8.624], [1.194, 1.783, 3.107], [1.11, 4.855, 5.297], [8.646, 5.528, 5.316], [3.889, 5.113, 10.081], [10.353, 10.299, 9.668]], "In": [[2.742, 0.079, 8.527], [8.756, 2.159, 8.106], [1.818, 8.007, 10.52], [8.058, 1.869, 1.555], [9.028, 7.765, 7.897], [2.49, 10.024, 4.245], [4.69, 3.632, 1.818], [8.236, 0.562, 4.674], [1.51, 7.086, 3.413], [6.522, 7.161, 10.35]], "O": [[3.284, 4.764, 0.947], [5.392, 7.537, 6.204], [0.964, 3.064, 4.48], [0.66, 10.65, 8.344], [3.403, 9.343, 0.433], [2.001, 5.927, 9.888], [1.642, 4.428, 7.085], [8.572, 5.784, 3.434], [8.967, 9.874, 3.573], [2.6, 5.372, 4.242], [4.414, 2.788, 3.799], [5.356, 6.742, 1.36], [10.158, 4.56, 5.602], [6.265, 8.697, 8.773], [10.353, 5.699, 10.885], [8.225, 7.152, 6.052], [7.773, 5.795, 0.829], [9.819, 4.057, 8.466], [7.16, 0.61, 8.044], [8.82, 9.393, 9.228], [9.161, 8.191, 1.677], [4.779, 1.601, 1.408], [2.121, 1.474, 7.038], [3.742, 3.585, 9.044], [0.728, 0.443, 4.485], [1.264, 3.032, 1.637], [1.788, 0.88, 10.476], [1.006, 9.056, 2.994], [2.496, 8.706, 8.701], [0.366, 5.603, 2.456], [0.674, 6.784, 5.319], [4.366, 10.056, 7.508], [4.439, 4.383, 6.161], [6.47, 1.663, 5.244], [2.396, 7.157, 1.455], [6.917, 0.621, 2.861], [9.668, 1.455, 6.277], [1.946, 9.591, 6.171], [4.375, 0.723, 9.797], [10.322, 9.071, 6.697], [4.699, 6.652, 9.419], [5.523, 5.585, 4.177], [0.999, 3.641, 10.022], [6.798, 7.913, 3.42], [0.27, 9.333, 0.115], [7.326, 3.408, 8.957], [4.271, 0.073, 4.997], [5.117, 9.833, 2.488], [6.877, 1.262, 10.636], [9.817, 1.191, 9.726], [0.051, 0.883, 1.827], [7.573, 4.13, 5.774], [3.481, 7.983, 3.916], [8.671, 10.698, 1.027], [8.028, 6.368, 9.147], [7.014, 9.975, 5.67], [6.629, 3.822, 2.672], [0.047, 6.766, 8.183], [2.764, 0.623, 2.681], [9.039, 2.179, 3.586], [3.02, 6.974, 6.915], [6.628, 9.047, 0.409], [4.938, 2.015, 7.487], [5.516, 4.072, 10.776], [9.27, 3.234, 0.544]], "Sn": [[4.023, 6.293, 5.307], [7.367, 9.53, 2.228], [3.214, 3.135, 7.185], [4.113, 8.184, 1.951], [1.324, 4.89, 0.751], [4.952, 0.865, 3.329], [5.924, 3.618, 4.883], [9.558, 6.3, 1.725], [1.163, 7.905, 6.936], [3.369, 0.426, 0.659], [6.714, 5.91, 2.625], [10.357, 9.859, 2.01], [4.432, 8.108, 7.984], [0.205, 2.089, 0.124], [7.096, 10.334, 9.762], [5.565, 2.457, 9.501], [8.638, 4.638, 10.004], [5.655, 0.332, 6.579], [0.391, 0.052, 6.405]]}}, "run_times": ["melt and quench on the learned potential PET-MAD-S 1.6 (with VASP's single points, to correct its pressure), 6 runs (97 to 102 atoms): 2,399 to 4,241 s each on 16 vCPUs (AMD EPYC, Intel Xeon).", "r²SCAN+rVV10 relaxation in VASP, 6 runs (97 to 102 atoms): 597 to 3,976 s each on 16 vCPUs (AMD EPYC, Intel Xeon).", "r²SCAN response to a field in VASP, 4 runs (97 to 102 atoms): 2,437 to 3,760 s each on 16 vCPUs (AMD EPYC, Intel Xeon).", "r²SCAN+rVV10 force constants in VASP, 4 runs (97 to 102 atoms): 1,841 to 2,540 s each on 16 vCPUs (AMD EPYC, Intel Xeon).", "r²SCAN+rVV10 elastic constants in VASP, 6 runs (97 to 102 atoms): 2,125 to 4,212 s each on 16 vCPUs (AMD EPYC, Intel Xeon).", "HSE06 levels in VASP, 4 runs (97 to 102 atoms): 295 to 416 s each on 16 vCPUs (AMD EPYC).", "r²SCAN optical spectrum in VASP, 4 runs (97 to 102 atoms): 1,021 to 2,635 s each on 16 vCPUs (AMD EPYC, Intel Xeon)."]}